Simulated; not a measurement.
{"formula": "KZnF3", "space_group": "Pm-3m", "property": "large polarons", "method": {"name": "r²SCAN, by Fröhlich's model and Feynman's solution of it, from the band masses, the Born charges and the vibrations at Γ", "program": "dft", "known_error": "In our tests on six simple semiconductors and halides, the electrons' coupling lay within 20% of the value that follows from measurements in five (listed by Devreese, arXiv:cond-mat/0004497) and was half of it in CuCl (whose measured phonon we took from memory), and holes, edges of d or f bands and compounds of Pb, Bi or Po weren't tested."}, "notes": ["Masses are in electron masses, at the polar phonons' energy from each band edge, and α is the Fröhlich coupling. The model leaves out short-range forces, which can trap a carrier whatever its α.", "The remaining notes are on the crystal's structure and ground state.", "The gap of a halide in r²SCAN is typically 25 to 35% too narrow, by our tests."], "values": {"electron_frohlich_coupling": 3.84, "electron_polaron_binding_meV": 182, "electron_polaron_mass_m_e": 1.1, "hole_frohlich_coupling": 7.97, "hole_polaron_binding_meV": null, "hole_polaron_mass_m_e": null, "mean_longitudinal_polar_phonon_meV": 45}, "structure": {"cell": {"a": 4.046}, "sites": [["K", "1a", 0, 0, 0], ["Zn", "1b", 0.5, 0.5, 0.5], ["F", "3c", 0, 0.5, 0.5]], "relaxed_in": "r²SCAN", "starting_structure": "a measured one from the Crystallography Open Database"}, "ground_state": {"method": "r²SCAN", "program": "dft", "energy_above_hull_meV_per_atom": 0, "magnetic_order": "none"}, "notes_on_the_results": {"notes": ["ε∞ is 2.27 and ε₀ is 8.34, and 1/ε∞ − 1/ε₀, as a mean over directions, is 0.320. The longitudinal polar modes that screen most lie between 35 and 62 meV.", "Electrons, at Γ: the conductivity mass is 0.46, and α uses ⟨√m⟩² = 0.46. Summed over the polar modes, α is 3.84, and with a mean phonon of 45 meV the length √(ħ/2mω) is 13.6 Å. The polaron is bound by 182 meV, and its mass is 1.1.", "Holes, at R: the conductivity mass is 1.2, and α uses ⟨√m⟩² = 2.0, over 2 bands. Summed over the polar modes, α is 7.97, and with a mean phonon of 45 meV the length √(ħ/2mω) is 6.5 Å. The polaron is bound by 432 meV, and its mass is 92. With the band's anisotropy, the coupling is taken to add to the polaron's mass as α = 9.30 would in a round band. The bands' mixing, which is left out, would make the polaron heavier. By direction and band, the masses run from about 0.58 to 26 or more, so one mass stands for them only roughly. The polaron's binding and mass count as no value, since so strongly coupled a carrier may well trap itself and hop, which a large polaron's model doesn't describe. At 0.78 Å⁻¹ from this edge the band is still within 0.01 eV of it, where even the heaviest fitted mass would put it 0.09 eV away. So the band is flatter along that way than the model takes it to be, or has another valley there, and these carriers' values are rough."]}, "run_times": {"this_property": ["r²SCAN DFPT Γ-point phonons, permittivity and Born charges with their ground state (5 atoms, 128 k-points, further k-points of its own for the field's response): 13 s on 4 vCPUs (AMD EPYC).", "r²SCAN single point with band energies, 2 runs (5 atoms, 128 k-points, bands at 49 k-points): 7 to 8 s each on 4 vCPUs (AMD EPYC).", "Together these used 1.9 vCPU-minutes."]}}